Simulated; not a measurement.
{"formula": "Co", "space_group": "Im-3m", "property": "optical response and colour of a metal", "method": {"name": "r²SCAN", "program": "dft", "known_error": "In our tests on 21 metals, its reflectance near 633 nm missed the measured one by 4 percentage points in the median, but by 19 to 28 in copper, TiN and AuAl₂, and in an earlier test by 38 in VN."}, "notes": ["The spectrum is that of independent particles, without local fields or spin–orbit coupling. The free electrons' damping isn't calculated, but taken as 0.1 eV. The transitions between bands are smeared by 0.1 eV, and their lifetimes, which would smooth peaks and dips, are left out.", "A reflectance is a flat surface's at normal incidence, and the colour is that of its mirror reflection in daylight. They and ε are means over polarisations. The film is free-standing and has that mean ε, and the sunlight is AM1.5G. The sphere is far smaller than the wavelength, and a value for a range is a mean over photon energy. The dip is the lowest clear local minimum from 390 to 750 nm, and its place is only rough.", "These are the figures of the magnetic order that is given, and can change much with that order. The plasma energy and colour can be far off if the moments are false.", "The lowest plasmon is taken as the first energy at which ε₁ rises through zero with an ε₂ under 2, or under 5 if that zero is sharp. The strongest peak of energy loss can lie far higher. Over 8 eV ε₁ often grazes zero, so the plasmon can be many eV wide, and another zero could have counted. Its energy hasn't been tested against measurement.", "The remaining notes are on the crystal's structure and ground state.", "r²SCAN can give a metal moments that are too large, or that the real one lacks, and can choose the wrong order."], "values": {"unscreened_plasma_energy_of_free_electrons_eV": 8.84, "lowest_plasmon_eV": 15.34, "interband_onset_eV": null, "reflectance_percent": {"450 nm": 55, "550 nm": 44, "633 nm": 41, "650 nm": 54}, "permittivity_at_633_nm": {"ε1": -1.8, "ε2": 5.6}, "dip_in_reflectance": {"wavelength_nm": 610, "reflectance_percent": 33}, "interband_ε2": {"0.5 eV": 8.9, "0.75 eV": 22, "1 eV": 19, "1.25 eV": 3.0, "1.5 eV": 1.9, "2 eV": 5.4, "3 eV": 18, "5 eV": 4.0}, "plasmonic_quality_−ε1/ε2_at_633_nm": 0.32, "colour_CIELAB": {"L*": 72, "a*": -3, "b*": -12, "C*": 12}, "sunlight_absorbed_by_an_opaque_piece_percent": 27, "daylight_through_a_10_nm_film_percent": 34, "absorption_of_a_small_sphere_in_water_um2_per_um3": {"400 to 700 nm": 17, "700 to 1350 nm": 2.3}, "mean_interband_ε2_from_800_to_2500_nm": 12}, "measured": ["Measured on Co (P63/mmc): plasma energy 3.97 eV (Drude fit by eye to infrared optical constants)."], "structure": {"cell": {"a": 2.799}, "sites": [["Co", "2a", 0, 0, 0]], "relaxed_in": "r²SCAN", "starting_structure": "a calculated one from the Open Quantum Materials Database"}, "ground_state": {"method": "r²SCAN", "program": "dft", "energy_above_hull_meV_per_atom": 0, "magnetic_order": "ferromagnetic"}, "notes_on_the_results": {"notes": ["The mean ε₁ first rises through zero at 2.00 eV, but with an ε₂ of 6.4 that is too damped to count as a plasmon. The lowest zero that is sharp, or has little loss, is the plasmon at 15.34 eV.", "Up to 8 eV, the mean ε₂ of the transitions between bands has local peaks of 23 at 0.8 eV, 20 at 2.6 eV and 9.8 at 7.0 eV. It is already over 1 at 0.3 eV, the lowest energy that is looked at, so no onset is given. A clear window, in which it stays under 1 just above the plasmon, is looked for only where the plasmon lies under 5 eV.", "Between 0.5 and 5 eV, a small sphere of it in water absorbs with its most prominent peak at 1.91 eV, where its cross-section for each volume is 40 μm² per μm³ and ε is −3.9 + 5.1i. By 5 eV that cross-section has risen further, to 130. The sphere's plasmon needs ε₁ near −3.5 and a small ε₂.", "The remaining notes are on the crystal's structure and ground state.", "The crystal's relaxation began in space group I4/mmm with 1 atom in the primitive cell, and ended within 0.03 Å of the higher symmetry of space group Im-3m."]}, "run_times": {"this_property": ["r²SCAN single point with independent-particle optics (1 atom, 27×27×27 k-mesh, 20 bands, k·p interpolation between the k-points, spin-polarised): 40 s on 4 vCPUs (Intel Xeon)."]}}